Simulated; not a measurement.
{"formula": "Mg2ScMoO6", "space_group": "P1", "property": "orbital make-up of the electronic states", "method": {"name": "r²SCAN+U (U = 2.7 eV on Mo), with Löwdin's projections of the states", "program": "our DFT code", "known_error": "In our tests on eleven compounds of Cr to Ni, VASP's U, which acts on other orbitals than our DFT code's, gave the d states 1 to 9 points more of the valence edge, in one made the lowest empty state another band's, and moved the d states' centre up by up to 0.4 eV and the anion's p down by up to 0.6 in the five where those were compared, while another choice of orbitals often changes a share by 10 to 60% of itself."}, "notes": ["Our DFT code projects the states on free atoms' orbitals, made orthogonal by Löwdin's method, and our own script averages over energy, so counts and shares are approximate.", "A shell's centre is the mean energy of the middle 80% of its filled states, over all its element's atoms, and its marks are the means around their 10% and 90% points. Its count includes its share of the bonds, so a formally empty shell has one too.", "What a shell has below the lowest energy that is counted, as in the 2s bands of N, O and F, is left out, so its count can be short.", "Energies are from the valence-band top, and states are counted down to −12 eV. A shell may have gaps between its marks, so its centre is a mean and needn't be a level. Weight in a distant band can pull a mark far out, and the centre too.", "The U lowers the filled states of the shell that it acts on and raises the empty ones, so these figures depend on its size.", "The shares of the highest filled and the lowest empty state are means over any states that are degenerate with them. Those within 0.3 eV can differ, since a flatter band nearby can outweigh that state.", "The rest of the states lies in shells that aren't named, such as most elements' outer s, or in no orbital, as between the atoms. Most metals' empty p shells aren't projected on, so their neighbours' counts and shares take in part of that weight.", "The d shell of Sc is wide enough to take in part of the neighbours' states, so its weight in the filled states can be too high.", "The remaining notes are on the crystal's structure and ground state.", "The gap in r²SCAN+U may be too narrow, but a U on Mo or W can also open a gap in a crystal that is really a metal.", "r²SCAN+U can choose the wrong magnetic order, or give one to a crystal that really has none.", "A U can give moments to a compound with one d electron that really has none, as it does the metal SrVO₃, and VO₂, whose ions really pair."], "caution": "The crystal's structure or ground state is in some doubt; see the notes after the results.", "values": {"filled_shells": {"Sc 3d": {"electrons_per_atom": 1.2, "centre_eV": -4.0, "lower_mark_eV": -6.0, "upper_mark_eV": -2.2}, "Mo 4d": {"electrons_per_atom": 3.5, "centre_eV": -4.92, "lower_mark_eV": -6.4, "upper_mark_eV": -0.7}, "O 2p": {"electrons_per_atom": 5.1, "centre_eV": -3.57, "lower_mark_eV": -5.8, "upper_mark_eV": -2.0}}, "shares_within_0.3_eV_of_the_valence_band_top_percent": {"Mo 4d": 47, "O 2p": 45, "Sc 3d": 3, "the rest": 5}, "shares_within_0.3_eV_of_the_conduction_band_bottom_percent": {"Mo 4d": 65, "O 2p": 25, "Sc 3d": 5, "the rest": 6}, "shares_of_the_highest_filled_state_percent": {"O 2p": 47, "Mo 4d": 46, "Sc 3d": 2, "the rest": 5}, "shares_of_the_lowest_empty_state_percent": {"Mo 4d": 65, "O 2p": 23, "Sc 3d": 5, "the rest": 7}}, "structure": {"cell": {"a": 5.16, "b": 5.182, "c": 5.53, "alpha": 62.11, "beta": 62.74, "gamma": 60.69}, "sites": [["Mg", "1a", 0, 0, 0], ["Mg", "1a", 0.4944, 0.5126, 0.5021], ["Sc", "1a", 0.7894, 0.7923, 0.6393], ["Mo", "1a", 0.2901, 0.306, 0.1204], ["O", "1a", 0.0919, 0.3983, 0.8323], ["O", "1a", 0.1786, 0.9259, 0.3203], ["O", "1a", 0.3876, 0.6948, 0.8248], ["O", "1a", 0.5521, 0.2087, 0.3146], ["O", "1a", 0.6764, 0.0984, 0.8289], ["O", "1a", 0.9053, 0.584, 0.3127]], "relaxed_in": "r²SCAN+U (U = 2.7 eV on Mo)", "starting_structure": "a calculated one from the Alexandria database"}, "ground_state": {"method": "r²SCAN+U", "program": "our DFT code", "energy_above_hull_meV_per_atom": 50, "magnetic_order": "antiferromagnetic"}, "notes_on_the_results": {"notes": ["The remaining notes are on the crystal's structure and ground state.", "The electrons with a U may settle in several states, and this is the lowest that a search found in this cell."]}, "run_times": {"this_property": ["Our DFT code, r²SCAN+U single point with density of states (20 atoms, 100 k-points, 880-point k-mesh for the density of states, spin-polarised): 4.6 min on 16 vCPUs (AMD EPYC)."]}}